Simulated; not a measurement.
{"formula": "Mg2RhAu3", "space_group": "Pm", "property": "electric field gradients and quadrupole couplings", "method": {"name": "r²SCAN", "program": "dft", "known_error": "These runs use's own PAW data, which differ from the ground state's."}, "notes": ["The gradients are for atoms at rest. Vzz is the tensor's principal value of largest size. A coupling is the size of eQVzz/h, for the isotope's tabulated quadrupole moment Q (Stone, IAEA, INDC(NDS)-0833, 2021). A site's number counts its element's sites in the structure's order.", "Spin–orbit coupling is left out, which can move the gradients at and beside Au. In our tests it moved some heavy elements' by next to nothing, and Bi's in Bi₂Se₃ by over half."], "caution": "Some of these results are doubtful; see the notes after them.", "values": {"sites": {"Mg1": {"Vzz_1e21_V_per_m2": 0.58, "asymmetry": 0.66, "isotope": "25Mg", "quadrupole_coupling_size_MHz": 2.81, "highest_NQR_line_MHz": 0.786}, "Mg2": {"Vzz_1e21_V_per_m2": -0.5, "asymmetry": 0.98, "isotope": "25Mg", "quadrupole_coupling_size_MHz": 2.38, "highest_NQR_line_MHz": 0.633}, "Rh": {"Vzz_1e21_V_per_m2": -1.64, "asymmetry": 0.28}, "Au1": {"Vzz_1e21_V_per_m2": 8.22, "asymmetry": 0.94, "Vzz_axis": "along b", "isotope": "197Au", "quadrupole_coupling_size_MHz": 109, "highest_NQR_line_MHz": 61.8}, "Au2": {"Vzz_1e21_V_per_m2": -5.2, "asymmetry": 0.57, "Vzz_axis": "along b", "isotope": "197Au", "quadrupole_coupling_size_MHz": 68.8, "highest_NQR_line_MHz": 36.2}, "Au3": {"Vzz_1e21_V_per_m2": 7.14, "asymmetry": 0.54, "Vzz_axis": "at 81° to its shortest bond (to Rh)", "isotope": "197Au", "quadrupole_coupling_size_MHz": 94.4, "highest_NQR_line_MHz": 49.4}}}, "structure": {"cell": {"a": 4.943, "b": 4.68, "c": 4.989, "beta": 119.73}, "sites": [["Mg", "1a", 0, 0, 0], ["Mg", "1b", 0.3845, 0.5, 0.9982], ["Rh", "1a", 0.6855, 0, 0.3332], ["Au", "1a", 0.3457, 0, 0.6742], ["Au", "1b", 0.0222, 0.5, 0.3157], ["Au", "1b", 0.693, 0.5, 0.649]], "relaxed_in": "r²SCAN", "starting_structure": "a calculated one from the Open Quantum Materials Database"}, "ground_state": {"method": "r²SCAN", "program": "dft", "energy_above_hull_meV_per_atom": 94, "magnetic_order": "none"}, "notes_on_the_results": {"notes": ["By Löwdin's projections in the DFT code, Au1's d orbitals hold 9.80 electrons, and dxy + dx²−y² − (dxz + dyz)/2 − dz² is 0.00, with z along the axis of Vzz; Au2's d orbitals hold 9.79 electrons, and dxy + dx²−y² − (dxz + dyz)/2 − dz² is +0.01, with z along the axis of Vzz; Au3's d orbitals hold 9.78 electrons, and dxy + dx²−y² − (dxz + dyz)/2 − dz² is −0.01, with z along the axis of Vzz. These counts move charge from anions to cations, so they compare only between sites with like neighbours, and to about 0.03 electron. A positive imbalance makes Vzz more positive, but uneven p orbitals, which aren't counted, often outweigh it.", "The gradient at Au1, Au2 and Au3 is less sure than the known error says. Those of linear gold(I) were 11 to 38% too small, and those of square-planar gold(III) up to 1.9 mm/s off, most of all where the measured one is near zero.", "At Mg1, Mg2 and Rh, a coarser mesh of k-points may change the gradient by up to a quarter, or by 0.04 × 10²¹ V/m² where it is small.", "Where the asymmetry is near 1, Vzz's sign and axis say little."]}, "run_times": {"this_property": ["r²SCAN single point with electric field gradients (6 atoms, 4,000 k-points): 80 s on 16 vCPUs (Intel Xeon).", "r²SCAN single point with electric field gradients on a coarser k-mesh as a check (6 atoms, 2,002 k-points): 3.1 min on 4 vCPUs (Intel Xeon).", "r²SCAN single point (6 atoms, 900 k-points): 53 s on 4 vCPUs (AMD EPYC).", "Together these used 37 vCPU-minutes."]}}